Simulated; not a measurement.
{"formula": "MgGa2SnAs4", "space_group": "I-42m", "property": "band gap under pressure", "method": {"name": "r²SCAN+rVV10, from cells of slightly less and more volume with the shape and atoms relaxed, at 0 K", "program": "dft", "known_error": "In our tests of r²SCAN on nine mostly stiff crystals without moments, the gap's dE/d ln V was on average 1.0 eV from the measured one and its dE/dP 7 meV per GPa, though a soft crystal's error per GPa can be many times that."}, "notes": ["The slopes leave out spin–orbit coupling, which can change them.", "The remaining notes are on the crystal's structure and ground state.", "With spin–orbit coupling a gap in r²SCAN+rVV10 is usually too narrow, so it needn't be nearer the real one than the gap without."], "caution": "The crystal's structure or ground state is in some doubt; see the notes after the results.", "values": {"gap_slope_with_pressure_meV_per_GPa": 87.1, "gap_slope_with_log_volume_eV": -5.56, "least_direct_gap_slope_with_log_volume_eV": -5.56, "hydrostatic_bulk_modulus_GPa": 63.8}, "structure": {"cell": {"a": 5.819, "c": 11.735}, "sites": [["Mg", "2a", 0, 0, 0], ["Ga", "4d", 0, 0.5, 0.25], ["Sn", "2b", 0, 0, 0.5], ["As", "8i", 0.2471, 0.2471, 0.1333]], "relaxed_in": "r²SCAN+rVV10", "starting_structure": "a calculated one from the Alexandria database"}, "ground_state": {"method": "r²SCAN+rVV10", "program": "dft", "energy_above_hull_meV_per_atom": 24, "band_gap_eV": 0.82, "band_gap_with_spin_orbit_eV": 0.72, "magnetic_order": "none"}, "notes_on_the_results": {"notes": ["With 2% less and more volume (steps of 0.02 in ln V), and the shape and atoms relaxed, the pressure changes by +1.33 and −1.22 GPa, which is a bulk modulus of 63.8 GPa. Each 1% of volume changes a by 0.35% and c by 0.30%.", "The r²SCAN+rVV10 gap changes by +112 meV when squeezed and by −111 meV when stretched, so dE/d ln V is −5.56 eV and dE/dP is 87.1 meV per GPa.", "The gap stays direct, so the least direct gap has nearly the same slope.", "The remaining notes are on the crystal's structure and ground state.", "At its size, the gap in r²SCAN+rVV10 is typically 20 to 40% too narrow, by our tests, and can be under half the real one."]}, "run_times": {"this_property": ["r²SCAN+rVV10 relaxation in a fixed cell, 5 runs (8 atoms, 200 k-points): from 5 s (1 step) to 14 s (3 steps) on 16 vCPUs (AMD EPYC), summing to 46 s.", "r²SCAN+rVV10 single point with band energies, 3 runs (8 atoms, 147 k-points, bands at 37 k-points): 14 to 25 s each on 4 vCPUs (AMD EPYC), summing to 55 s.", "Together these used 16 vCPU-minutes."]}}